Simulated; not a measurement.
{"formula": "Mg2ZnAs2", "space_group": "P3m1", "property": "surface energy and band edges", "of": {"face": "(1 0 -1 0)", "terminations": ["half a plane of Mg, with ZnAs at 1.20 Å beneath it as cut", "half a plane of Mg, with MgAs at 1.20 Å beneath it as cut"]}, "method": {"name": "r²SCAN on a slab, with HSE06 for the band edges that are marked so", "program": "dft", "known_error": "In our tests on ten faces, ionisation energies were on average 0.4 eV off in HSE06 and 0.8 in r²SCAN, and up to 1.1 and 1.7 too low (MgO), and seven faces' affinities 0.3 and 0.4 eV off on average, and up to 0.9 and 1.2; the surface energy is untested."}, "notes": ["The cut leaves half of one plane on each side, and a face that ends in a whole plane can have very different values.", "The cut breaks 14.3 Mg–As (2.57 to 2.91 Å) and 3.6 Zn–As (2.54 Å) bonds per nm², besides 3.6 Mg–Zn (2.98 Å) contacts, for the two new faces together.", "The slab's two sides differ, so its energy and stress are their means, and any pair of numbers is in the order of the terminations.", "The slab is bare and stoichiometric. A learned potential (PET-OMat) chose its cut and starting positions, from which r²SCAN relaxed it, with its middle held. A reconstruction may have been missed."], "caution": "Some of these results are doubtful; see the notes after them.", "structure": {"cell": {"a": 4.142, "c": 6.735}, "sites": [["Mg", "1a", 0, 0, 0], ["Mg", "1b", "1/3", "2/3", 0.3626], ["Zn", "1c", "2/3", "1/3", 0.7362], ["As", "1a", 0, 0, 0.6083], ["As", "1c", "2/3", "1/3", 0.1384]], "relaxed_in": "r²SCAN", "starting_structure": "a calculated one from the Materials Project", "slab": {"atoms": 60, "thickness_A": 21.5, "surface_cell": {"a": 6.74, "b": 8.28, "gamma": 90.0}}}, "values": {"mean_surface_energy_J_per_m2": 0.78, "ionisation_energy_eV": [4.14, 3.5], "electron_affinity_eV": [3.17, 2.53], "ionisation_energy_hse06_eV": [4.23, 3.64], "electron_affinity_hse06_eV": [3.1, 2.5], "mean_tensile_surface_stress_averaged_over_directions_N_per_m": -0.9, "outer_atoms_move_out_from_slab_middle_A": [{"Mg": -0.62}, {"Mg": -0.72}]}, "ground_state": {"method": "r²SCAN", "program": "dft", "energy_above_hull_meV_per_atom": 9, "magnetic_order": "none"}, "notes_on_the_results": {"notes": ["The surface stress isn't converged with thickness: a thinner slab gives -0.7 N/m.", "The remaining notes are on the crystal's structure and ground state.", "At its size, the gap in r²SCAN is typically 20 to 40% too narrow, by our tests, and can be under half the real one."]}, "run_times": {"this_property": ["The learned potential PET-OMat, first guess at the structure, which DFT may not use (5 atoms): 9 s on 4 vCPUs (AMD EPYC).", "The learned potential PET-OMat, screening and relaxations of candidate slabs, 4 runs (at most 128 atoms): from 28 s (1 face) to 2.6 min (12 faces) on 16 vCPUs (AMD EPYC), summing to 5.5 min.", "r²SCAN single point, 13 runs: from 18 s (40 atoms, 9 k-points, cell with vacuum) to 2.1 min (60 atoms, 63 k-points, cell with vacuum) on 16 vCPUs (AMD EPYC), summing to 11 min.", "r²SCAN single point, 13 runs: from 5 s (5 atoms, 100 k-points) to 72 s (5 atoms, 2,058 k-points) on 4 vCPUs (AMD EPYC), summing to 5.7 min.", "r²SCAN single point (5 atoms, 120 k-points): 8 s on 4 vCPUs (Intel Xeon Platinum 8488C).", "r²SCAN relaxation in a fixed cell, 6 runs (cell with vacuum): from 18 s (20 atoms, 12 k-points, 5 steps) to 63 s (60 atoms, 6 k-points, 6 steps) on 16 vCPUs (AMD EPYC), summing to 3.7 min.", "r²SCAN single point with band energies, 3 runs (cell with vacuum): from 61 s (30 atoms, 28 k-points, bands at 26 k-points) to 90 s (60 atoms, 9 k-points, bands at 16 k-points) on 16 vCPUs (AMD EPYC), summing to 3.7 min.", "r²SCAN single point with band energies, 2 runs (5 atoms, bands at 1 k-point): 5 s (75 k-points) and 6 s (196 k-points) on 4 vCPUs (AMD EPYC).", "HSE06 single point with band energies (5 atoms, 196 k-points, bands at 2 k-points): 28 s on 16 vCPUs (AMD EPYC).", "HSE06 single point, 3 runs (cell with vacuum): from 42 s (20 atoms, 12 k-points) to 81 s (25 atoms, 16 k-points) on 16 vCPUs (AMD EPYC), summing to 3.3 min.", "Together these used 7.8 vCPU-hours.", "These runs were for 5 cuts of its faces together."]}}